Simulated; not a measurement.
{"formula": "Ta4Nb5Rh", "space_group": "P4/mmm", "property": "optical response and colour of a metal", "method": {"name": "r²SCAN", "program": "dft", "known_error": "In our tests on 21 metals, its reflectance near 633 nm missed the measured one by 4 percentage points in the median, but by 19 to 28 in copper, TiN and AuAl₂, and in an earlier test by 38 in VN."}, "notes": ["The spectrum is that of independent particles, without local fields or spin–orbit coupling. The free electrons' damping isn't calculated, but taken as 0.1 eV. The transitions between bands are smeared by 0.1 eV, and their lifetimes, which would smooth peaks and dips, are left out.", "A reflectance is a flat surface's at normal incidence, and the colour is that of its mirror reflection in daylight. They and ε are means over polarisations. The film is free-standing and has that mean ε, and the sunlight is AM1.5G. The sphere is far smaller than the wavelength, and a value for a range is a mean over photon energy.", "The lowest plasmon is taken as the first energy at which ε₁ rises through zero with an ε₂ under 2, or under 5 if that zero is sharp. The strongest peak of energy loss can lie far higher. Over 8 eV ε₁ often grazes zero, so the plasmon can be many eV wide, and another zero could have counted. Its energy hasn't been tested against measurement."], "structure": {"cell": {"a": 3.279, "c": 16.343}, "sites": [["Ta", "2g", 0, 0, 0.1013], ["Ta", "2g", 0, 0, 0.3044], ["Nb", "1c", 0.5, 0.5, 0], ["Nb", "2h", 0.5, 0.5, 0.2053], ["Nb", "2h", 0.5, 0.5, 0.4048], ["Rh", "1b", 0, 0, 0.5]], "relaxed_in": "r²SCAN", "starting_structure": "a calculated one from the Alexandria database"}, "values": {"unscreened_plasma_energy_of_free_electrons_eV": 6.01, "least_unscreened_plasma_energy_over_polarisations_eV": 4.43, "polarisation_of_plasmon_and_onset": "across c", "lowest_plasmon_eV": 21.48, "interband_onset_eV": null, "reflectance_percent": {"450 nm": 49, "550 nm": 60, "633 nm": 67, "650 nm": 68}, "permittivity_at_633_nm": {"ε1": -11, "ε2": 19}, "interband_ε2": {"0.5 eV": 114, "0.75 eV": 60, "1 eV": 45, "1.25 eV": 36, "1.5 eV": 27, "2 eV": 18, "3 eV": 17, "5 eV": 17}, "plasmonic_quality_−ε1/ε2_at_633_nm": 0.59, "colour_CIELAB": {"L*": 82, "a*": 2, "b*": 10, "C*": 10}, "sunlight_absorbed_by_an_opaque_piece_percent": 31, "daylight_through_a_10_nm_film_percent": 25, "width_of_hyperbolic_range_eV": 0.0, "absorption_of_a_small_sphere_in_water_um2_per_um3": {"400 to 700 nm": 15, "700 to 1350 nm": 3.3}, "mean_interband_ε2_from_800_to_2500_nm": 51}, "ground_state": {"method": "r²SCAN", "program": "dft", "energy_above_hull_meV_per_atom": 68, "magnetic_order": "none"}, "notes_on_the_results": {"notes": ["The free electrons' plasma energy is 6.01 eV (6.7 across c and 4.4 along c). The plasmon is given for light polarised across c, where the crystal conducts best. That polarisation's ε₁ first rises through zero at 2.72 eV, but with an ε₂ of 16 that is too damped to count as a plasmon. The lowest zero that is sharp, or has little loss, is the plasmon at 21.48 eV.", "Up to 8 eV, the mean ε₂ of the transitions between bands has a local peak of 17 at 5.1 eV. For light polarised across c, the ε₂ of the transitions between bands is already over 1 at 0.3 eV, the lowest energy that is looked at, so no onset is given. A clear window, in which it stays under 1 just above the plasmon, is looked for only where the plasmon lies under 5 eV.", "At 633 nm, depending on the polarisation, it reflects 67% across c and 65% along c, a contrast of 2 points.", "The absorption of a small sphere of it in water has no strong, clear peak between 0.5 and 5 eV, but rises to 31 μm² per μm³ by 5 eV. The sphere's plasmon needs ε₁ near −3.5 and a small ε₂.", "From 3.07 eV to 4.28 eV, ε₁ is negative for one polarisation and positive for another, and that is the widest of several such stretches. But to count as hyperbolic it has to be larger in size than ε₂ in both, and no such range is 0.05 eV wide. Within that stretch it comes nearest at 3.59 eV, where ε is −1.5 + 15i across c and 1.5 + 15i along c."]}, "run_times": {"this_property": ["r²SCAN single point with independent-particle optics (10 atoms, 507 k-points, 172 bands, k·p interpolation between the k-points): 1.9 min on 4 vCPUs (AMD EPYC)."]}}